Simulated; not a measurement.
{"material": "amorphous SiO₂/largely crystalline HfO₂ with an oxide layer of 50% Dy and 50% Sr", "family": "dipole layers between amorphous silica and largely crystalline hafnia", "design": {"dopant": "Dy", "codopant": "Sr", "share": 50}, "added_cations_1e14_per_cm2": {"Dy": 3.63, "Sr": 3.63}, "method": "Learned potentials made this structure. NEP89 quenched the two films, and PET-MAD relaxed them, and then, with every mass set to 25 u, melted the middle of the stack at 5000 K, held it at 3200 K for 4.5 ps, cooled it to 1400 K in 9 ps and then to 100 K, and relaxed it. r²SCAN in our DFT code at 500 eV (PAW, Γ point, dipole correction) then relaxed it for up to 12 steps, towards 0.12 eV/Å. Atoms tagged 0 stayed where the potentials put them, and those tagged 2 moved as one body. The undoped stacks' and crystalline oxides' values were calculated beforehand in our DFT code, with the same PAW files. A threshold shift is the vacuum step of a blank, which is the same stack with a layer of HfO₂, less this stack's. The learned potential is poor for open 4f shells, so it melted Y in place of Dy, and only the DFT relaxation tells the two apart. There Dy is trivalent, with its 4f electrons held in the core, so their levels are left out of the gap.", "check_against_measurements": "This method missed its check: for six elements, differences between mean shifts were 0.32 V off, where 0.25 was allowed and predicting no change gives 0.44. That supports a large change's direction, and not its size. The other quantities are unchecked. Measured with Dy alone, in other stacks: about −0.25 V from a 1 nm cap, of which an unknown share reached the interface (Van Elshocht et al., Journal of Vacuum Science and Technology B 27, 209, 2009). Measured with Sr alone, in other stacks: the most negative of five caps of unknown dose (Kirsch et al., Applied Physics Letters, 2008), whose shifts were 0.25 to 0.6 V in size (Sivasubramani et al., VLSI Symposium 2007).", "limits": "There is no silicon channel, gate metal or fixed charge, and the layer was put at the interface by hand. The potentials have no explicit long-range electrostatics. PET-MAD's energies favour large dipoles more than r²SCAN's do, so it probably exaggerates differences between layers. The slab's free faces can set its gap. The melt's height is fixed by an assumed volume for each oxide, which the added thickness mostly repeats.", "note": "This is one small glass. Its step scatters from glass to glass by 0.6 to 1.2 V, depending on the layer, so only the mean of many is a prediction. A state's shares are as our DFT code divides it among the atoms, and another division would give other shares.", "caution": "Some of these results are doubtful; see the notes after them.", "zero_of_the_shifts": "The blank only adds HfO₂ to HfO₂, which should shift nothing, yet its vacuum step lies 0.26 ± 0.05 V from that of the stack with no layer, for an unknown cause. So the zero of these shifts is unsure by about that much, and those from the blank were mostly more negative than the measured ones.", "threshold_shift_of_all_cells_V": {"mean": -0.905, "standard_error": 0.085, "cells": 127, "mean_from_the_stack_with_no_layer": -0.65}, "r2SCAN": {"vacuum_step_hafnia_less_silica_eV": -0.415, "slab_gap_eV": 3.44, "highest_filled_state_shares": {"O": 0.95, "Si": 0.04, "Hf": 0.0, "Dy": 0.0, "Sr": 0.01}, "lowest_empty_state_shares": {"O": 0.59, "Si": 0.37, "Hf": 0.0, "Dy": 0.0, "Sr": 0.04}, "threshold_shift_V": -1.225, "largest_force_left_eV_per_angstrom": 0.136, "dopants": {"Dy": {"effective_coordination_number": 5.01, "oxygen_bond_angstrom": 2.238, "share_of_its_oxygens_on_Si": 0.59, "share_of_its_oxygens_on_Hf": 0.5}, "Sr": {"effective_coordination_number": 5.38, "oxygen_bond_angstrom": 2.525, "share_of_its_oxygens_on_Si": 0.7, "share_of_its_oxygens_on_Hf": 0.35}}, "Si_O_Si_bridges": 40, "oxygens_on_one_Si": 15, "O_O_bonds": 0}, "HSE06_on_that_structure": {"vacuum_step_hafnia_less_silica_eV": -0.527, "slab_gap_eV": 4.543}, "structure_from_the_learned_potentials": {"cell_angstrom": [10.5, 10.5, 29.0], "elements": "O O Si O Si O Si O O O O Si O Si O O Si O O O O O O Si O O O O Si O O O Si Si Si O O Si O O Si O Si O O Si Si O O Si O Si Si O Si Si O O O O O O O O O O O Si O O Si Si O O Hf Hf O O O Hf Hf O O O O Hf Hf O Hf O Hf Hf O O O O O O O Hf Hf O O O O O O O O O Hf Hf O O O Hf Hf O O Hf O Hf O O O O Hf O Hf Hf O Hf Hf O O O O O Hf O Hf O O O O Dy Dy O Sr O O O Sr O Sr Dy Dy O O Sr O O", "tags": "000011001110110101010000001100001000010110110011101011110100011001001010111221221112122122212111212211112111122112121222212221112221122212121221111111111111111111", "positions_angstrom": [[2.664, 7.051, 7.417], [5.564, 3.476, 7.888], [6.219, 0.589, 6.918], [2.446, 10.055, 8.828], [3.934, 2.963, 11.857], [6.938, 1.348, 10.689], [6.163, 3.412, 6.388], [1.375, 8.033, 5.384], [7.953, 9.659, 9.836], [6.887, 9.827, 12.742], [1.068, 0.968, 11.728], [8.824, 4.387, 7.206], [4.744, 3.798, 12.985], [9.995, 1.215, 16.175], [7.292, 1.156, 8.03], [0.7, 7.99, 12.31], [5.41, 6.345, 5.894], [4.269, 7.094, 9.738], [6.736, 7.254, 5.585], [0.125, 9.72, 10.166], [0.376, 8.959, 7.636], [8.032, 5.595, 7.886], [9.531, 3.603, 8.446], [0.558, 3.048, 8.468], [3.46, 4.846, 8.467], [6.916, 9.828, 6.184], [9.521, 8.652, 18.178], [9.372, 1.42, 9.814], [0.179, 8.973, 6.037], [4.008, 6.889, 5.2], [3.392, 2.081, 8.489], [5.607, 4.732, 5.571], [0.976, 3.935, 11.412], [7.649, 8.38, 6.376], [3.836, 6.4, 8.344], [9.908, 4.815, 6.065], [5.872, 1.86, 5.921], [10.224, 0.618, 10.966], [5.21, 6.528, 7.493], [1.487, 7.644, 9.783], [10.092, 3.825, 14.065], [7.77, 8.082, 7.986], [4.232, 7.243, 11.407], [7.715, 6.539, 10.366], [9.162, 8.438, 5.738], [3.307, 0.58, 7.866], [7.702, 6.781, 8.854], [0.892, 4.562, 14.67], [10.37, 3.412, 12.482], [0.934, 4.253, 5.96], [2.43, 3.699, 12.121], [4.21, 3.451, 8.752], [7.878, 0.692, 9.502], [7.074, 2.025, 13.055], [1.135, 9.084, 9.082], [7.392, 0.728, 12.161], [0.987, 2.714, 5.338], [4.537, 3.43, 10.374], [1.383, 4.032, 7.489], [1.86, 5.415, 5.327], [4.829, 0.07, 7.614], [1.076, 3.161, 9.984], [7.676, 3.269, 19.266], [2.594, 0.757, 6.411], [7.766, 3.491, 6.406], [3.836, 1.406, 12.137], [0.278, 0.039, 5.531], [2.464, 6.873, 5.797], [3.926, 8.75, 11.949], [0.528, 1.597, 7.72], [1.376, 6.96, 11.313], [1.073, 1.298, 6.19], [4.784, 5.302, 18.107], [6.452, 8.934, 18.853], [8.731, 5.206, 19.524], [2.396, 8.742, 23.379], [0.926, 8.745, 21.985], [9.992, 5.458, 18.002], [8.896, 8.753, 21.778], [2.398, 1.74, 23.378], [8.375, 8.864, 19.747], [2.854, 6.414, 11.785], [4.209, 8.177, 17.659], [1.25, 10.493, 23.8], [2.487, 3.325, 19.331], [2.397, 5.238, 23.376], [10.314, 3.491, 22.263], [4.669, 6.983, 20.089], [7.651, 5.243, 23.363], [3.695, 6.99, 23.749], [5.06, 6.992, 22.273], [3.768, 1.815, 19.602], [3.694, 10.491, 23.754], [4.942, 3.5, 20.122], [9.907, 2.494, 15.15], [4.911, 1.993, 17.985], [8.897, 1.742, 21.781], [10.063, 3.549, 20.139], [0.929, 5.24, 21.98], [5.058, 10.492, 22.276], [3.519, 5.077, 19.663], [9.066, 0.396, 12.126], [10.11, 0.048, 20.138], [2.147, 5.888, 18.525], [3.642, 8.746, 21.793], [6.175, 3.464, 16.175], [3.562, 6.615, 15.021], [4.601, 0.006, 20.189], [3.126, 2.768, 15.683], [6.172, 8.743, 21.98], [5.061, 3.491, 22.273], [3.008, 8.13, 16.08], [5.755, 0.397, 16.042], [6.174, 1.74, 21.986], [7.558, 6.969, 19.763], [10.316, 6.992, 22.262], [3.815, 8.764, 19.597], [8.947, 6.995, 23.731], [6.504, 10.49, 23.798], [7.649, 8.743, 23.365], [8.9, 5.244, 21.778], [3.865, 1.111, 16.38], [1.25, 3.492, 23.8], [8.946, 10.495, 23.741], [3.646, 1.739, 21.792], [1.225, 8.112, 16.807], [7.083, 9.93, 17.103], [8.503, 0.563, 16.032], [7.652, 1.741, 23.369], [10.312, 10.495, 22.266], [3.694, 3.488, 23.749], [6.077, 3.736, 18.067], [9.061, 1.825, 19.622], [6.174, 5.243, 21.979], [6.505, 3.496, 23.794], [1.253, 6.989, 23.794], [1.888, 8.616, 19.369], [8.945, 3.494, 23.734], [0.562, 7.075, 18.45], [3.646, 5.238, 21.792], [6.145, 7.003, 18.159], [0.928, 1.743, 21.984], [6.506, 6.994, 23.792], [10.075, 6.939, 20.198], [2.834, 0.574, 18.098], [0.794, 10.14, 18.171], [3.118, 4.58, 14.287], [0.607, 5.501, 11.129], [1.144, 3.808, 17.344], [5.511, 6.654, 12.17], [8.554, 4.3, 14.072], [7.329, 5.379, 17.943], [8.763, 8.439, 11.656], [6.738, 8.061, 16.45], [5.56, 8.42, 13.983], [2.586, 10.277, 12.657], [7.514, 2.447, 15.019], [10.122, 1.774, 17.76], [0.759, 0.296, 16.029], [6.879, 4.45, 12.009], [3.376, 9.851, 15.055], [7.887, 0.337, 18.834]]}, "structure_after_r2SCAN": {"cell_angstrom": [10.5, 10.5, 29.0], "elements": "O O Si O Si O Si O O O O Si O Si O O Si O O O O O O Si O O O O Si O O O Si Si Si O O Si O O Si O Si O O Si Si O O Si O Si Si O Si Si O O O O O O O O O O O Si O O Si Si O O Hf Hf O O O Hf Hf O O O O Hf Hf O Hf O Hf Hf O O O O O O O Hf Hf O O O O O O O O O Hf Hf O O O Hf Hf O O Hf O Hf O O O O Hf O Hf Hf O Hf Hf O O O O O Hf O Hf O O O O Dy Dy O Sr O O O Sr O Sr Dy Dy O O Sr O O", "tags": "000011001110110101010000001100001000010110110011101011110100011001001010111221221112122122212111212211112111122112121222212221112221122212121221111111111111111111", "positions_angstrom": [[2.664, 7.051, 7.417], [5.564, 3.476, 7.888], [6.219, 0.589, 6.918], [2.446, 10.055, 8.828], [3.888, 3.172, 11.874], [6.814, 1.298, 10.624], [6.163, 3.412, 6.388], [1.375, 8.033, 5.384], [7.955, 9.627, 9.851], [6.724, 10.106, 12.854], [0.911, 1.206, 11.749], [8.824, 4.387, 7.206], [4.68, 4.075, 12.952], [9.53, 2.102, 15.876], [7.292, 1.156, 8.03], [0.362, 7.903, 12.221], [5.41, 6.345, 5.894], [4.184, 7.125, 9.73], [6.736, 7.254, 5.585], [0.172, 9.849, 10.194], [0.376, 8.959, 7.636], [8.032, 5.595, 7.886], [9.531, 3.603, 8.446], [0.558, 3.048, 8.468], [3.46, 4.846, 8.467], [6.916, 9.828, 6.184], [8.943, 9.568, 17.736], [9.278, 1.445, 9.797], [0.179, 8.973, 6.037], [4.008, 6.889, 5.2], [3.392, 2.081, 8.489], [5.607, 4.732, 5.571], [0.905, 3.989, 11.322], [7.649, 8.38, 6.376], [3.836, 6.4, 8.344], [9.908, 4.815, 6.065], [5.872, 1.86, 5.921], [10.122, 0.698, 10.977], [5.21, 6.528, 7.493], [1.437, 7.715, 9.761], [9.796, 4.49, 13.691], [7.77, 8.082, 7.986], [4.067, 7.42, 11.356], [7.732, 6.586, 10.366], [9.162, 8.438, 5.738], [3.307, 0.58, 7.866], [7.767, 6.799, 8.855], [0.615, 5.263, 14.201], [10.201, 3.626, 12.344], [0.934, 4.253, 5.96], [2.361, 3.855, 12.057], [4.21, 3.451, 8.752], [7.821, 0.657, 9.508], [7.098, 2.366, 12.831], [1.101, 9.154, 9.087], [7.304, 0.922, 12.159], [0.987, 2.714, 5.338], [4.534, 3.524, 10.37], [1.383, 4.032, 7.489], [1.86, 5.415, 5.327], [4.829, 0.07, 7.614], [1.092, 3.129, 9.96], [7.116, 4.148, 18.812], [2.594, 0.757, 6.411], [7.766, 3.491, 6.406], [3.838, 1.622, 12.161], [0.278, 0.039, 5.531], [2.464, 6.873, 5.797], [3.745, 8.942, 11.79], [0.528, 1.597, 7.72], [1.204, 7.005, 11.243], [1.073, 1.298, 6.19], [4.209, 6.211, 17.718], [5.937, 9.871, 18.477], [8.155, 6.106, 19.135], [1.788, 9.684, 22.986], [0.318, 9.686, 21.592], [9.418, 6.339, 17.598], [8.288, 9.695, 21.385], [1.79, 2.682, 22.985], [7.844, 9.767, 19.361], [2.708, 6.578, 11.832], [3.691, 9.058, 17.333], [0.642, 11.435, 23.406], [1.932, 4.237, 18.899], [1.789, 6.18, 22.983], [9.706, 4.433, 21.87], [4.074, 7.924, 19.701], [7.043, 6.185, 22.97], [3.087, 7.932, 23.356], [4.452, 7.934, 21.88], [3.222, 2.741, 19.218], [3.086, 11.433, 23.361], [4.362, 4.442, 19.726], [9.425, 3.459, 14.985], [4.348, 2.906, 17.588], [8.289, 2.684, 21.388], [9.469, 4.483, 19.757], [0.321, 6.182, 21.587], [4.45, 11.434, 21.882], [2.938, 6.003, 19.254], [8.951, 0.469, 12.113], [9.532, 0.932, 19.752], [1.591, 6.799, 18.046], [3.034, 9.688, 21.4], [5.668, 4.459, 15.745], [3.182, 7.273, 14.79], [4.069, 0.95, 19.82], [2.665, 3.476, 15.363], [5.564, 9.685, 21.586], [4.453, 4.433, 21.879], [2.502, 8.784, 15.805], [5.31, 1.312, 15.731], [5.566, 2.682, 21.593], [6.986, 7.88, 19.43], [9.708, 7.934, 21.868], [3.217, 9.733, 19.223], [8.339, 7.937, 23.338], [5.896, 11.432, 23.404], [7.041, 9.685, 22.971], [8.292, 6.186, 21.385], [3.376, 1.838, 16.067], [0.642, 4.434, 23.406], [8.338, 11.437, 23.348], [3.038, 2.681, 21.399], [0.67, 8.973, 16.393], [6.644, 10.777, 16.721], [8.044, 1.468, 15.691], [7.044, 2.683, 22.976], [9.704, 11.437, 21.873], [3.086, 4.429, 23.355], [5.505, 4.655, 17.643], [8.498, 2.734, 19.241], [5.566, 6.185, 21.585], [5.897, 4.437, 23.401], [0.645, 7.931, 23.401], [1.308, 9.46, 18.99], [8.337, 4.436, 23.341], [-0.028, 7.962, 18.024], [3.038, 6.18, 21.399], [5.578, 7.914, 17.879], [0.32, 2.685, 21.591], [5.898, 7.936, 23.399], [9.486, 7.892, 19.78], [2.356, 1.327, 17.813], [0.256, 11.004, 17.817], [2.928, 5.208, 13.98], [0.597, 5.523, 10.877], [0.614, 4.712, 16.899], [5.348, 6.86, 12.138], [8.284, 5.037, 13.496], [6.753, 6.295, 17.599], [8.519, 8.489, 11.86], [6.25, 8.871, 16.159], [5.331, 8.592, 13.904], [2.517, 10.567, 12.538], [7.015, 3.285, 14.682], [9.654, 2.636, 17.458], [0.3, 1.199, 15.693], [6.685, 4.727, 11.633], [2.937, 10.469, 14.799], [7.355, 1.264, 18.421]]}, "notes_on_the_results": {"known_limit": "Where our DFT code holds a lanthanide's 4f shell in the core, it uses pslibrary's PAW files with an added f projector. That projector was set by agreement with VASP, so a repeat in VASP isn't wholly independent. "}, "run_times": ["melt and quench of 2 cells with the learned potential PET-MAD, 64 runs (162 atoms): 2,756 to 5,917 s each on 4 vCPUs (AMD EPYC, Intel Xeon).", "r²SCAN relaxation in our DFT code, 128 runs (162 atoms): 117 to 657 s each on 16 vCPUs (AMD EPYC, Intel Xeon).", "HSE06 single point in our DFT code, 3 runs (162 atoms): 577 to 1,061 s each on 16 vCPUs (AMD EPYC, Intel Xeon)."]}